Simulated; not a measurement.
{"formula": "MgPd3", "space_group": "Pm-3m", "property": "surface energy and work function", "of": {"face": "(1 1 0)", "terminations": ["MgPd, with 2 Pd at 1.39 Å beneath it as cut", "2 Pd, with MgPd at 1.39 Å beneath it as cut"]}, "method": {"name": "r²SCAN on a slab", "program": "dft", "known_error": "In our r²SCAN tests, work functions were 0.2 eV too low on average and up to 0.7 (37 faces of 16 crystals), and five elements' mean surface energies within 21% of measurement; compounds' are untested."}, "notes": ["The surface stress is rough: in our test on one face of a metal, it went from 0.8 to 1.9 N/m with the mesh and the thickness.", "The cut breaks 27.4 Mg–Pd (2.78 Å) and 27.4 Pd–Pd (2.78 Å) bonds per nm², for the two new faces together.", "The slab's two sides differ, so its energy and stress are their means, and any pair of numbers is in the order of the terminations.", "The slab is bare and stoichiometric. A learned potential (PET-OMat) chose its cut and starting positions, from which r²SCAN relaxed it, with its middle held. A reconstruction may have been missed, and no other thickness was tried.", "The remaining notes are on the crystal's structure and ground state.", "A real form can lie above another if it is made at high pressure or temperature. DFT can also misrank two forms, as r²SCAN puts rutile above anatase, and hcp Co above bcc."], "caution": "The crystal's structure or ground state is in some doubt; see the notes after the results.", "values": {"mean_surface_energy_J_per_m2": 1.6, "work_function_eV": [4.08, 4.52], "mean_tensile_surface_stress_averaged_over_directions_N_per_m": 1.3, "outer_atoms_move_out_from_slab_middle_A": [{"Mg": -0.11, "Pd": -0.1}, {"Pd": -0.1}]}, "structure": {"cell": {"a": 3.931}, "sites": [["Mg", "1a", 0, 0, 0], ["Pd", "3c", 0, 0.5, 0.5]], "relaxed_in": "r²SCAN", "starting_structure": "a calculated one from the Materials Project", "slab": {"atoms": 24, "thickness_A": 16.7, "surface_cell": {"a": 3.93, "b": 5.56, "gamma": 90.0}}}, "ground_state": {"method": "r²SCAN", "program": "dft", "energy_above_hull_meV_per_atom": 8, "magnetic_order": "none"}, "notes_on_the_results": {"notes": ["Another cut of this face gives 1.57 J/m².", "The remaining notes are on the crystal's structure and ground state.", "The crystal lies 8 meV per atom above another structure of this formula, one from the Materials Project in space group I4/mmm."]}, "run_times": {"this_property": ["The learned potential PET-OMat, first guess at the structure, which DFT may not use (4 atoms): 9 s on 4 vCPUs (Intel Xeon).", "The learned potential PET-OMat, screening and relaxations of candidate slabs, 3 runs (at most 112 atoms): from 28 s (1 face) to 50 s (8 faces) on 16 vCPUs, summing to 1.9 min.", "r²SCAN relaxation in a fixed cell, 4 runs (cell with vacuum): from 20 s (28 atoms, 49 k-points, 4 steps) to 1.9 min (48 atoms, 35 k-points, 5 steps) on 16 vCPUs, summing to 3.6 min.", "r²SCAN single point, 6 runs: from 12 s (4 atoms, 3,332 k-points) to 3.0 min (16 atoms, 196 k-points, cell with vacuum) on 4 vCPUs (Intel Xeon), summing to 7.5 min.", "r²SCAN single point, 2 runs (cell with vacuum): 71 s (24 atoms, 140 k-points) and 1.7 min (48 atoms, 70 k-points) on 16 vCPUs (Intel Xeon).", "Together these used 2.8 vCPU-hours.", "These runs were for 4 cuts of its faces together."]}}